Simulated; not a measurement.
{"material": "amorphous SiO₂/largely crystalline HfO₂ with an oxide layer of 50% Ba and 50% Ta", "family": "dipole layers between amorphous silica and largely crystalline hafnia", "design": {"dopant": "Ta", "codopant": "Ba", "share": 50}, "added_cations_1e14_per_cm2": {"Ba": 3.63, "Ta": 3.63}, "method": "Learned potentials made this structure. NEP89 quenched the two films, and PET-MAD relaxed them, and then, with every mass set to 25 u, melted the middle of the stack at 5000 K, held it at 3200 K for 4.5 ps, cooled it to 1400 K in 9 ps and then to 100 K, and relaxed it. r²SCAN at 500 eV (PAW, Γ point, dipole correction) then relaxed it for up to 12 steps, towards 0.12 eV/Å. Atoms tagged 0 stayed where the potentials put them, and those tagged 2 moved as one body. The undoped stacks' and crystalline oxides' values were calculated beforehand in the DFT code, with the same PAW files. A threshold shift is the vacuum step of a blank, which is the same stack with a layer of HfO₂, less this stack's.", "check_against_measurements": "This method missed its check: for six elements, differences between mean shifts were 0.32 V off, where 0.25 was allowed and predicting no change gives 0.44. That supports a large change's direction, and not its size. The other quantities are unchecked. No measured shift was compared for Ba.", "limits": "There is no silicon channel, gate metal or fixed charge, and the layer was put at the interface by hand. The potentials have no explicit long-range electrostatics. PET-MAD's energies favour large dipoles more than r²SCAN's do, so it probably exaggerates differences between layers. The slab's free faces can set its gap. The melt's height is fixed by an assumed volume for each oxide, which the added thickness mostly repeats.", "note": "This is one small glass. Its step scatters from glass to glass by 0.6 to 1.2 V, depending on the layer, so only the mean of many is a prediction. A state's shares are as the DFT code divides it among the atoms, and another division would give other shares.", "zero_of_the_shifts": "The blank only adds HfO₂ to HfO₂, which should shift nothing, yet its vacuum step lies 0.26 ± 0.05 V from that of the stack with no layer, for an unknown cause. So the zero of these shifts is unsure by about that much, and those from the blank were mostly more negative than the measured ones.", "threshold_shift_of_all_cells_V": {"mean": -0.731, "standard_error": 0.082, "cells": 128, "mean_from_the_stack_with_no_layer": -0.466}, "r2SCAN": {"vacuum_step_hafnia_less_silica_eV": -0.573, "slab_gap_eV": 4.093, "highest_filled_state_shares": {"O": 0.94, "Si": 0.05, "Hf": 0.0, "Ba": 0.01, "Ta": 0.0}, "lowest_empty_state_shares": {"O": 0.4, "Si": 0.0, "Hf": 0.13, "Ba": 0.01, "Ta": 0.46}, "threshold_shift_V": -1.107, "largest_force_left_eV_per_angstrom": 0.721, "dopants": {"Ba": {"effective_coordination_number": 5.05, "oxygen_bond_angstrom": 2.695, "share_of_its_oxygens_on_Si": 0.6, "share_of_its_oxygens_on_Hf": 0.2}, "Ta": {"effective_coordination_number": 4.49, "oxygen_bond_angstrom": 1.911, "share_of_its_oxygens_on_Si": 0.18, "share_of_its_oxygens_on_Hf": 0.53}}, "Si_O_Si_bridges": 44, "oxygens_on_one_Si": 8, "O_O_bonds": 0}, "structure_from_the_learned_potentials": {"cell_angstrom": [10.5, 10.5, 30.0], "elements": "O O Si O O Si O Si Si O O O Si O O O O O O O O O O Si O O O O O Si Si O Si Si O O O O Si O O O O Si Si O Si Si Si O O Si Si O Si O O O Si O O O Si O Si O O Si O O O Si O O Hf O O O Hf O Hf O O O O O O Hf O O Hf O O O O O Hf O Hf O Hf O Hf O Hf Hf O Hf Hf Hf O Hf O O Hf O O Hf O Hf O Hf O O O O O O O O Hf Hf O Hf O O O O Hf O Hf O O O O Ba Ta O O O O O O Ta Ba Ta Ba O O O O O O O Ba Ta", "tags": "1011100100000111101111000110011001011110001000101000001011010010000110101212212112111221121111211222112222122221212121221122122111121112222112121111111111111111111111", "positions_angstrom": [[6.332, 6.85, 11.066], [4.267, 9.809, 8.907], [2.011, 0.877, 12.095], [0.405, 6.043, 19.14], [9.421, 1.049, 17.042], [1.011, 0.326, 6.86], [6.202, 9.382, 6.987], [9.746, 2.162, 12.891], [4.406, 6.244, 7.328], [1.91, 1.123, 5.758], [3.037, 5.492, 7.719], [6.726, 3.792, 5.299], [10.164, 8.204, 6.747], [1.136, 6.502, 10.088], [8.466, 2.522, 11.878], [2.362, 9.811, 12.702], [6.623, 1.057, 10.695], [7.624, 4.59, 7.717], [2.657, 8.74, 10.427], [7.518, 2.821, 15.984], [0.314, 1.062, 12.295], [2.323, 0.765, 10.473], [8.337, 10.475, 7.977], [10.288, 6.881, 9.288], [7.386, 8.302, 9.026], [1.989, 4.09, 9.493], [7.472, 9.158, 11.544], [5.408, 3.419, 7.581], [9.9, 5.67, 8.283], [3.496, 8.939, 11.834], [6.323, 10.418, 11.873], [10.489, 1.35, 7.565], [3.357, 1.663, 6.285], [2.225, 5.337, 10.517], [8.288, 2.269, 6.645], [1.808, 4.871, 11.992], [3.792, 5.767, 10.631], [5.375, 5.189, 12.833], [7.512, 7.838, 10.539], [9.252, 4.658, 5.795], [2.946, 2.609, 7.566], [0.332, 9.541, 6.134], [4.828, 9.826, 11.573], [2.288, 4.052, 7.894], [7.985, 3.82, 6.327], [8.599, 2.178, 9.281], [7.552, 2.357, 10.491], [4.647, 9.438, 7.366], [2.746, 10.061, 9.456], [0.233, 6.815, 6.112], [1.908, 10.267, 8.084], [6.268, 4.406, 8.57], [8.918, 1.454, 7.884], [4.84, 5.424, 5.963], [0.772, 4.991, 13.198], [10.433, 8.205, 8.361], [4.026, 7.539, 12.433], [6.646, 3.685, 10.019], [7.622, 9.087, 7.64], [9.078, 7.193, 10.482], [4.16, 0.255, 6.513], [5.475, 5.844, 8.537], [9.012, 2.161, 15.945], [4.175, 7.852, 7.119], [10.364, 5.351, 6.75], [8.543, 8.26, 6.588], [1.026, 4.237, 6.893], [4.885, 6.265, 11.781], [4.985, 3.793, 16.803], [4.233, 2.712, 5.369], [1.654, 4.876, 14.578], [5.255, 3.833, 5.984], [9.266, 7.784, 17.189], [6.713, 0.816, 24.641], [6.862, 2.72, 20.58], [6.716, 4.316, 24.651], [1.462, 0.814, 24.641], [5.581, 7.681, 20.897], [2.757, 9.557, 24.272], [2.893, 2.291, 18.843], [6.953, 5.962, 20.567], [9.483, 2.564, 22.882], [10.285, 6.227, 13.214], [0.316, 0.754, 20.952], [2.841, 4.222, 20.504], [9.154, 7.816, 24.693], [6.761, 6.063, 22.689], [3.929, 4.163, 18.708], [5.659, 4.363, 21.136], [6.758, 9.566, 22.684], [1.844, 6.037, 20.553], [0.466, 9.636, 18.909], [2.868, 7.842, 20.819], [5.912, 5.214, 18.799], [6.762, 2.573, 22.687], [8.435, 9.529, 19.035], [9.608, 4.407, 19.494], [1.51, 6.06, 22.689], [2.76, 2.56, 24.275], [6.714, 7.817, 24.642], [7.085, 9.655, 20.546], [0.404, 4.313, 21.073], [8.009, 9.563, 24.267], [4.23, 9.559, 22.882], [0.096, 0.814, 23.167], [8.01, 2.562, 24.271], [8.389, 6.039, 19.055], [8.01, 6.063, 24.274], [2.758, 6.058, 24.276], [0.095, 7.813, 23.168], [3.903, 7.81, 24.699], [4.329, 0.898, 19.36], [3.908, 4.309, 24.701], [5.636, 0.845, 21.033], [5.344, 7.811, 23.171], [0.334, 7.89, 20.982], [4.232, 6.061, 22.888], [9.628, 0.724, 19.099], [1.461, 7.81, 24.644], [0.098, 4.314, 23.172], [5.447, 2.634, 19.127], [1.72, 9.568, 20.559], [9.154, 0.811, 24.692], [9.481, 9.564, 22.876], [8.036, 7.442, 14.595], [3.902, 0.805, 24.695], [1.512, 2.57, 22.688], [10.344, 3.628, 13.181], [3.389, 6.171, 19.016], [2.866, 0.78, 20.836], [4.327, 7.87, 19.361], [5.349, 4.313, 23.175], [5.927, 7.707, 17.613], [1.662, 2.496, 20.525], [0.122, 2.608, 19.122], [4.234, 2.563, 22.888], [1.508, 9.561, 22.685], [9.158, 4.311, 24.695], [5.344, 0.811, 23.169], [8.07, 7.811, 20.79], [9.538, 7.772, 19.335], [1.465, 4.313, 24.65], [8.104, 1.033, 20.44], [9.482, 6.063, 22.885], [2.189, 2.118, 15.682], [1.962, 10.269, 16.671], [6.71, 4.114, 17.388], [8.214, 4.313, 20.954], [5.663, 9.698, 19.063], [7.978, 3.264, 18.654], [4.015, 8.93, 15.997], [3.17, 9.524, 18.933], [6.421, 0.546, 13.302], [1.425, 3.705, 16.034], [7.765, 5.085, 13.665], [7.643, 7.556, 16.391], [4.76, 2.261, 14.359], [7.047, 9.419, 16.017], [10.041, 3.454, 16.215], [7.331, 5.566, 16.352], [2.834, 1.957, 12.848], [2.306, 4.44, 17.434], [4.66, 0.748, 17.25], [9.278, 1.629, 14.374], [9.754, 8.639, 13.137], [5.428, 9.541, 16.933]]}, "structure_after_r2SCAN": {"cell_angstrom": [10.5, 10.5, 30.0], "elements": "O O Si O O Si O Si Si O O O Si O O O O O O O O O O Si O O O O O Si Si O Si Si O O O O Si O O O O Si Si O Si Si Si O O Si Si O Si O O O Si O O O Si O Si O O Si O O O Si O O Hf O O O Hf O Hf O O O O O O Hf O O Hf O O O O O Hf O Hf O Hf O Hf O Hf Hf O Hf Hf Hf O Hf O O Hf O O Hf O Hf O Hf O O O O O O O O Hf Hf O Hf O O O O Hf O Hf O O O O Ba Ta O O O O O O Ta Ba Ta Ba O O O O O O O Ba Ta", "tags": "1011100100000111101111000110011001011110001000101000001011010010000110101212212112111221121111211222112222122221212121221122122111121112222112121111111111111111111111", "positions_angstrom": [[6.336, 6.922, 11.082], [4.267, 9.809, 8.907], [2.005, 0.955, 12.014], [0.724, 6.555, 18.591], [9.489, 1.4, 16.674], [1.011, 0.326, 6.86], [6.202, 9.382, 6.987], [9.801, 2.278, 12.64], [4.406, 6.244, 7.328], [1.91, 1.123, 5.758], [3.037, 5.492, 7.719], [6.726, 3.792, 5.299], [10.164, 8.204, 6.747], [1.138, 6.514, 10.076], [8.422, 2.573, 11.782], [2.342, 9.884, 12.668], [6.567, 1.076, 10.617], [7.624, 4.59, 7.717], [2.618, 8.785, 10.432], [7.581, 3.128, 15.542], [0.314, 1.12, 12.048], [2.412, 0.828, 10.422], [8.337, 10.475, 7.977], [10.288, 6.881, 9.288], [7.386, 8.302, 9.026], [2.009, 4.11, 9.491], [7.475, 9.258, 11.504], [5.408, 3.419, 7.581], [9.9, 5.67, 8.283], [3.488, 8.978, 11.831], [6.294, 10.49, 11.854], [10.489, 1.35, 7.565], [3.357, 1.663, 6.285], [2.28, 5.386, 10.482], [8.288, 2.269, 6.645], [2.015, 4.945, 11.98], [3.827, 5.889, 10.523], [5.356, 5.201, 12.743], [7.505, 7.912, 10.557], [9.252, 4.658, 5.795], [2.946, 2.609, 7.566], [0.332, 9.541, 6.134], [4.825, 9.831, 11.541], [2.288, 4.052, 7.894], [7.985, 3.82, 6.327], [8.599, 2.178, 9.281], [7.505, 2.364, 10.444], [4.647, 9.438, 7.366], [2.76, 10.085, 9.447], [0.233, 6.815, 6.112], [1.908, 10.267, 8.084], [6.268, 4.406, 8.57], [8.918, 1.454, 7.884], [4.84, 5.424, 5.963], [0.933, 4.979, 13.158], [10.433, 8.205, 8.361], [3.983, 7.565, 12.426], [6.623, 3.705, 10.008], [7.622, 9.087, 7.64], [9.081, 7.226, 10.491], [4.16, 0.255, 6.513], [5.475, 5.844, 8.537], [9.079, 2.48, 15.576], [4.175, 7.852, 7.119], [10.364, 5.351, 6.75], [8.543, 8.26, 6.588], [1.026, 4.237, 6.893], [4.867, 6.318, 11.745], [5.172, 4.338, 16.33], [4.233, 2.712, 5.369], [1.789, 4.589, 14.485], [5.255, 3.833, 5.984], [9.624, 8.21, 16.608], [7.055, 1.314, 24.074], [7.22, 3.196, 20.035], [7.058, 4.813, 24.084], [1.804, 1.312, 24.074], [5.925, 8.19, 20.333], [3.099, 10.054, 23.705], [3.323, 2.848, 18.376], [7.285, 6.448, 20.016], [9.825, 3.062, 22.315], [10.56, 6.299, 13.247], [0.679, 1.317, 20.375], [3.168, 4.776, 20.021], [9.496, 8.314, 24.126], [7.103, 6.56, 22.122], [4.229, 4.735, 18.217], [5.99, 4.827, 20.569], [7.1, 10.064, 22.117], [2.164, 6.581, 19.998], [0.795, 10.092, 18.377], [3.228, 8.371, 20.27], [6.225, 5.731, 18.294], [7.104, 3.07, 22.12], [8.774, 10.001, 18.524], [9.932, 4.91, 18.915], [1.852, 6.558, 22.122], [3.102, 3.058, 23.708], [7.056, 8.315, 24.075], [7.404, 10.12, 19.993], [0.716, 4.756, 20.475], [8.351, 10.06, 23.7], [4.572, 10.056, 22.315], [0.438, 1.312, 22.6], [8.352, 3.06, 23.704], [8.714, 6.538, 18.499], [8.352, 6.56, 23.707], [3.1, 6.555, 23.71], [0.437, 8.31, 22.601], [4.245, 8.308, 24.132], [4.694, 1.391, 18.743], [4.25, 4.806, 24.134], [5.967, 1.344, 20.434], [5.686, 8.308, 22.604], [0.688, 8.379, 20.426], [4.574, 6.558, 22.321], [9.948, 1.18, 18.615], [1.803, 8.307, 24.077], [0.44, 4.811, 22.605], [5.865, 3.13, 18.51], [2.085, 10.074, 19.996], [9.496, 1.308, 24.125], [9.823, 10.062, 22.309], [8.137, 7.681, 14.116], [4.244, 1.302, 24.128], [1.854, 3.068, 22.121], [10.376, 3.766, 12.775], [3.677, 6.726, 18.451], [3.223, 1.257, 20.245], [4.672, 8.384, 18.794], [5.691, 4.81, 22.608], [6.235, 8.143, 17.057], [2.035, 3.011, 19.966], [0.572, 3.133, 18.358], [4.576, 3.06, 22.321], [1.85, 10.059, 22.118], [9.5, 4.809, 24.128], [5.686, 1.308, 22.602], [8.417, 8.288, 20.252], [9.87, 8.258, 18.793], [1.807, 4.81, 24.082], [8.452, 1.496, 19.945], [9.824, 6.561, 22.318], [2.254, 2.141, 15.806], [2.09, 10.124, 16.02], [6.927, 4.462, 16.949], [8.556, 4.819, 20.396], [6.021, 10.163, 18.468], [8.325, 3.706, 18.167], [4.401, 9.387, 15.39], [3.518, 10.016, 18.316], [6.33, 0.712, 13.237], [1.482, 3.726, 16.145], [7.923, 5.262, 13.353], [7.942, 7.896, 15.928], [4.75, 2.723, 14.168], [7.478, 9.798, 15.521], [10.05, 3.788, 15.814], [7.652, 5.896, 15.951], [2.732, 2.035, 12.836], [2.503, 4.913, 17.131], [5.14, 1.254, 16.665], [9.389, 1.779, 14.118], [10.016, 8.705, 12.843], [5.813, 10.02, 16.328]]}, "run_times": ["melt and quench of 2 cells with the learned potential PET-MAD, 64 runs (166 atoms): 1,967 to 9,373 s each on 4 vCPUs (AMD EPYC, Intel Xeon).", "r²SCAN relaxation, 128 runs (166 atoms): 128 to 1,095 s each on 16 vCPUs (AMD EPYC, Intel Xeon).", "HSE06 single point, 4 runs (166 atoms): 546 to 1,048 s each on 16 vCPUs (AMD EPYC, Intel Xeon)."]}